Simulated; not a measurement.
{"formula": "C8H5CrNO3", "space_group": "P2_1/c", "property": "band gap", "method": {"name": "HSE06, without phonons or spin–orbit coupling, but for the values that name the coupling", "program": "dft", "known_error": ""}, "structure": {"cell": {"a": 10.511, "b": 7.438, "c": 10.774, "beta": 112.47}, "sites": [["N", "4e", 0.1529, 0.2294, 0.2518], ["H", "4e", 0.0145, 0.5406, 0.3949], ["H", "4e", 0.0303, 0.6262, 0.8189], ["H", "4e", 0.2382, 0.0161, 0.091], ["H", "4e", 0.3434, 0.1043, 0.3436], ["H", "4e", 0.4017, 0.253, 0.5657], ["Cr", "4e", 0.261, 0.0144, 0.8207], ["C", "4e", 0.0633, 0.1492, 0.7685], ["C", "4e", 0.0882, 0.0574, 0.8894], ["C", "4e", 0.1833, 0.6119, 0.1644], ["C", "4e", 0.213, 0.0901, 0.9985], ["C", "4e", 0.2722, 0.1984, 0.359], ["C", "4e", 0.305, 0.2177, 0.9847], ["C", "4e", 0.3318, 0.6915, 0.4133], ["C", "4e", 0.4163, 0.0354, 0.7846], ["O", "4e", 0.1321, 0.6891, 0.0642], ["O", "4e", 0.3782, 0.6802, 0.9749], ["O", "4e", 0.4852, 0.5492, 0.7386]], "relaxed_in": "r²SCAN+rVV10", "starting_structure": "a measured one from the Crystallography Open Database"}, "values": {"band_gap_eV": 3.89, "gap_type": "direct", "valence_top_at": "Γ", "conduction_bottom_at": "Γ", "least_direct_gap_eV": 3.89, "band_gap_with_spin_orbit_eV": 3.88}, "ground_state": {"method": "r²SCAN+rVV10", "program": "dft", "energy_above_hull_meV_per_atom": 422, "band_gap_eV": 3.01, "magnetic_order": "none"}, "notes_on_the_results": {"notes": ["The gap with spin–orbit coupling is HSE06's, less the 0.01 eV that the coupling takes from the gap in r²SCAN on this structure.", "The remaining notes are on the crystal's structure and ground state.", "Its volume ends 8% smaller than in the measured structure from which it began. The calculation leaves out thermal and zero-point expansion."]}, "run_times": {"this_property": ["HSE06 single point with band energies (72 atoms, 8 k-points, bands at 5 k-points): 59 s on 32 vCPUs (Intel Xeon).", "r²SCAN single point, 2 runs (72 atoms): 13 s (18 k-points) and 18 s (60 k-points) on 16 vCPUs (Intel Xeon).", "r²SCAN single point with band energies, 2 runs (72 atoms, 18 k-points): 19 s (bands at 27 k-points) and 30 s (bands at 59 k-points) on 16 vCPUs (Intel Xeon).", "r²SCAN+SOC single point with band energies (72 atoms, 18 k-points, with a search for the band edges over many further k-points): 66 s on 16 vCPUs (Intel Xeon).", "Together these used 70 vCPU-minutes.", "Of these, the runs added for a study of the band edges with spin–orbit coupling (methods run: r²SCAN, r²SCAN+SOC) used 39 vCPU-minutes.", "A calculation may also rest on runs that weren't added for it."]}}